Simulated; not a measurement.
{"formula": "TiRh5Si", "space_group": "P4/mmm", "property": "orbital make-up of the electronic states", "method": {"name": "r²SCAN, with Löwdin's projections of the states", "program": "our DFT code", "known_error": "In our tests on 61 crystals, our DFT code and VASP agreed within 0.05 eV on a centre and 1 point on a share nine times in ten, but another choice of orbitals often changes a share by 10 to 60% of itself, and typically moves a centre by 0.1 eV, or by 0.3 for an early metal's d and 0.7 for a metal's p."}, "notes": ["Our DFT code projects the states on free atoms' orbitals, made orthogonal by Löwdin's method, and our own script averages over energy, so counts and shares are approximate.", "A shell's centre is the mean energy of the middle 80% of its filled states, over all its element's atoms, and its marks are the means around their 10% and 90% points. Its count includes its share of the bonds, so a formally empty shell has one too.", "Energies are from the Fermi level, and states are counted down to −12 eV, or −17 for Ti 3d and Si 3p. A shell may have gaps between its marks, so its centre is a mean and needn't be a level. Weight in a distant band can pull a mark far out, and the centre too.", "Densities of states are of both spins, and are converged to about 5%, except beside narrow peaks and in dips. Those at the Fermi level are averaged over about 0.1 eV, so beside a steep edge they take in its tail.", "The rest of the states lies in shells that aren't named, such as most elements' outer s, or in no orbital, as between the atoms. Most metals' empty p shells aren't projected on, so their neighbours' counts and shares take in part of that weight."], "values": {"filled_shells": {"Ti 3d": {"electrons_per_atom": 2.7, "centre_eV": -2.21, "lower_mark_eV": -4.5, "upper_mark_eV": -0.3}, "Rh 4d": {"electrons_per_atom": 8.3, "centre_eV": -2.72, "lower_mark_eV": -4.9, "upper_mark_eV": -0.7}, "Si 3p": {"electrons_per_atom": 2.7, "centre_eV": -4.13, "lower_mark_eV": -6.0, "upper_mark_eV": -0.8}}, "states_at_the_fermi_level_per_eV_per_atom": 0.69, "mean_states_per_eV_per_atom_in_ranges_from_the_fermi_level": {"−1.5 to 0 eV": 1.17, "−0.3 to 0 eV": 0.83, "0 to 0.3 eV": 0.64, "0 to 1.5 eV": 0.46}, "shares_at_the_fermi_level_percent": {"Rh 4d": 70, "Ti 3d": 13, "Si 3p": 5, "the rest": 11}, "states_at_the_fermi_level_per_eV_per_atom_of_its_element": {"Ti 3d": 0.62, "Rh 4d": 0.68, "Si 3p": 0.26}}, "structure": {"cell": {"a": 3.926, "c": 6.45}, "sites": [["Ti", "1a", 0, 0, 0], ["Rh", "1c", 0.5, 0.5, 0], ["Rh", "4i", 0, 0.5, 0.2853], ["Si", "1d", 0.5, 0.5, 0.5]], "relaxed_in": "r²SCAN", "starting_structure": "a calculated one from the Alexandria database"}, "ground_state": {"method": "r²SCAN", "program": "our DFT code", "energy_above_hull_meV_per_atom": 70, "magnetic_order": "none"}, "notes_on_the_results": {"notes": ["Within 1.5 eV of the Fermi level the density of states, per eV and atom and averaged over about 0.1 eV, is highest (1.66) at the lower end of that range. Within 1.5 eV of the Fermi level it is lowest (0.091) at +1.30 eV."]}, "run_times": {"this_property": ["Our DFT code, r²SCAN single point with density of states (7 atoms, 486 k-points, 2,890-point k-mesh for the density of states): 58 s on 4 vCPUs (Intel Xeon)."]}}